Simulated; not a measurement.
{"formula": "CeNiAs", "space_group": "P-6m2", "property": "surface energy and work function", "of": {"face": "(1 0 -1 0)", "terminations": ["half a plane of Ce, with Ni at 1.18 Å beneath it as cut", "half a plane of Ce, with As at 1.18 Å beneath it as cut"]}, "method": {"name": "r²SCAN on a slab", "program": "dft"}, "notes": ["The cut leaves half of one plane on each side, and a face that ends in a whole plane can have very different values.", "The cut breaks 18.2 Ce–As (3.10 Å), 18.2 Ce–Ni (3.10 Å) and 6.1 Ni–As (2.36 Å) bonds per nm², for the two new faces together.", "The slab's two sides differ, so its energy and stress are their means, and any pair of numbers is in the order of the terminations.", "The slab is bare and stoichiometric. A learned potential (PET-OMat) chose its cut and starting positions, from which r²SCAN relaxed it, with its middle held.", "The remaining notes are on the crystal's structure and ground state.", "A real form can lie above another if it is made at high pressure or temperature. DFT can also misrank two forms, as r²SCAN puts rutile above anatase, and hcp Co above bcc.", "r²SCAN leaves the 4f electron of trivalent Ce at the Fermi level, which can make an insulator a metal. A partly filled 4f shell has several states in r²SCAN, and a calculation can end in one that is up to 0.1 eV per atom above the lowest.", "r²SCAN can give a metal moments that are too large, or that the real one lacks, and can choose the wrong order."], "caution": "Some of these results are doubtful; see the notes after them.", "values": {"mean_surface_energy_J_per_m2": null, "work_function_eV": null}, "structure": {"cell": {"a": 4.095, "c": 4.021}, "sites": [["Ce", "1a", 0, 0, 0], ["Ni", "1d", "1/3", "2/3", 0.5], ["As", "1f", "2/3", "1/3", 0.5]], "relaxed_in": "r²SCAN", "starting_structure": "a calculated one from the Materials Project", "slab": {"atoms": 24, "thickness_A": 14.2, "surface_cell": {"a": 4.09, "b": 8.04, "gamma": 90.0}}}, "ground_state": {"method": "r²SCAN", "program": "dft", "energy_above_hull_meV_per_atom": 40, "magnetic_order": "ferromagnetic"}, "notes_on_the_results": {"notes": ["Those differ slightly, which adds to the error of any difference between the runs, and can by itself fail a check.", "The slab, or the cell that it's set against, may not have kept the crystal's state of spins and orbitals. So its figures are unreliable, and none is given as a value.", "The remaining notes are on the crystal's structure and ground state.", "Another structure of this formula, one built by analogy with a form of CePdAs, in space group P6_3/mmc, lies 14 meV per atom below the crystal."], "on_the_method": {"known_error": "None applies, since it gives no value."}}, "run_times": {"this_property": ["The learned potential PET-OMat, first guess at the structure, which DFT may not use (3 atoms): 10 s on 4 vCPUs (AMD EPYC).", "The learned potential PET-OMat, screening and relaxations of candidate slabs, 3 runs (at most 96 atoms): from 23 s (1 face) to 1.7 min (12 faces) on 16 vCPUs (AMD EPYC), summing to 2.7 min.", "r²SCAN relaxation in a fixed cell, 2 runs (spin-polarised, cell with vacuum): 70 s (12 atoms, 81 k-points, 6 steps) and 2.5 min (24 atoms, 54 k-points, 5 steps) on 16 vCPUs (AMD EPYC).", "r²SCAN single point, 4 runs (spin-polarised): from 44 s (12 atoms, 196 k-points, cell with vacuum) to 3.1 min (24 atoms, 112 k-points, cell with vacuum) on 16 vCPUs (AMD EPYC), summing to 7.4 min.", "r²SCAN relaxation in a fixed cell (12 atoms, 81 k-points, spin-polarised, cell with vacuum, 5 steps): 4.0 min on 16 vCPUs (AMD EPYC).", "r²SCAN relaxation in a fixed cell (24 atoms, 45 k-points, spin-polarised, cell with vacuum, 7 steps): 62 min on 32 vCPUs (AMD EPYC).", "r²SCAN single point, 2 runs (spin-polarised): 1.8 min (3 atoms, 3,332 k-points) and 16 min (6 atoms, 1,862 k-points) on 4 vCPUs (AMD EPYC).", "r²SCAN single point (6 atoms, 1,904 k-points, spin-polarised): 3.0 min on 16 vCPUs (AMD EPYC).", "r²SCAN single point (24 atoms, 98 k-points, spin-polarised, cell with vacuum): 57 min on 32 vCPUs (Intel Xeon).", "r²SCAN relaxation in a fixed cell, with its SCF unconverged (24 atoms, 45 k-points, spin-polarised, cell with vacuum): 14 min on 16 vCPUs (AMD EPYC).", "r²SCAN single point, with its SCF unconverged (24 atoms, 98 k-points, spin-polarised, cell with vacuum): 37 min on 16 vCPUs (AMD EPYC).", "Together these used 84 vCPU-hours.", "These runs were for 4 cuts of its faces together."]}}